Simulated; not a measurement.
{"material": "amorphous Al₅₈Hf₄₂ oxide", "nominal_atomic_percent": {"Al": 21.4, "Hf": 15.5, "O": 63.1}, "how_its_cells_were_made": "The learned potential PET-MAD-S 1.6 cooled 6 melts of about 102 atoms (starting temperature 3900 to 4500 K) at 86 to 99 K/ps, with its pressure corrected to DFT's, to 45% of their starting temperature, and then to 300 K in a few ps. VASP, in r²SCAN+rVV10 without spin, then relaxed each glass's atoms and volume at 0 K. Springs kept the hot anions from pairing. So fast a quench leaves more disorder than a real glass has, and the composition may really crystallise or unmix.", "cell": "Number 3 of 6. One cell's values scatter about the glass's.", "atoms_in_the_cell": {"Al": 22, "Hf": 16, "O": 65}, "structure": {"method": "A learned potential's quench, last relaxed in r²SCAN+rVV10 by our DFT code.", "cubic_cell_side_angstrom": 10.491, "positions_angstrom": {"Al": [[7.63, 6.79, 5.13], [3.76, 0.14, 4.48], [3.18, 7.0, 10.17], [9.55, 0.77, 10.08], [5.5, 5.5, 2.87], [8.83, 8.8, 2.03], [0.02, 10.31, 7.02], [0.72, 8.1, 1.07], [6.56, 8.58, 3.1], [10.07, 3.5, 0.09], [4.66, 2.85, 4.83], [9.94, 7.65, 7.02], [5.06, 8.4, 5.67], [6.55, 0.93, 10.03], [6.3, 7.22, 0.6], [4.39, 3.3, 8.98], [0.12, 1.42, 5.12], [8.47, 5.91, 9.13], [6.84, 4.34, 7.05], [1.32, 9.23, 9.08], [0.99, 9.09, 4.11], [3.78, 9.95, 10.38]], "Hf": [[5.07, 6.46, 7.93], [1.37, 5.5, 8.73], [7.17, 9.09, 8.38], [2.71, 5.88, 5.21], [4.48, 2.33, 1.81], [8.37, 1.36, 2.34], [7.45, 3.69, 4.27], [3.49, 7.85, 2.75], [8.82, 5.7, 2.02], [10.22, 4.85, 5.44], [1.42, 0.93, 1.79], [7.96, 10.42, 5.42], [4.43, 0.13, 7.52], [1.94, 4.89, 2.05], [7.01, 3.69, 0.09], [2.38, 2.65, 6.78]], "O": [[3.32, 3.91, 5.38], [6.76, 8.38, 5.04], [9.37, 6.81, 5.6], [7.74, 1.67, 4.27], [2.22, 7.82, 4.43], [0.06, 0.05, 8.81], [4.61, 1.44, 3.63], [1.38, 7.59, 9.87], [3.69, 5.78, 3.18], [2.69, 3.95, 8.28], [7.9, 3.41, 2.18], [6.41, 1.48, 1.22], [5.39, 10.18, 9.54], [4.81, 3.67, 0.29], [0.18, 4.0, 9.06], [4.41, 6.77, 5.84], [6.66, 5.61, 4.19], [3.78, 9.58, 5.94], [5.42, 8.48, 7.52], [2.51, 2.87, 2.14], [6.72, 5.55, 1.33], [8.61, 2.33, 10.48], [9.16, 4.8, 3.78], [5.35, 3.72, 3.2], [0.65, 3.06, 5.61], [8.76, 4.95, 0.11], [2.48, 5.37, 0.11], [0.79, 8.69, 7.39], [6.47, 0.1, 6.81], [7.95, 0.11, 9.38], [5.16, 4.48, 7.87], [7.85, 9.95, 3.3], [6.08, 3.3, 5.75], [9.55, 7.39, 1.0], [9.87, 6.48, 8.31], [10.36, 1.45, 3.28], [1.26, 5.68, 6.6], [2.23, 10.33, 3.55], [6.11, 2.38, 9.18], [3.46, 0.77, 1.0], [1.32, 9.77, 0.51], [10.28, 9.82, 5.15], [4.99, 6.74, 10.02], [3.01, 9.71, 8.82], [3.14, 6.66, 8.35], [7.04, 8.69, 1.29], [1.83, 7.03, 1.92], [1.37, 0.87, 6.43], [3.9, 1.5, 5.89], [0.42, 1.89, 0.39], [3.67, 8.44, 0.78], [8.42, 4.1, 6.07], [6.9, 6.19, 6.76], [0.1, 8.9, 2.64], [8.68, 8.97, 7.1], [3.67, 1.78, 8.35], [8.14, 7.38, 3.17], [9.28, 1.08, 6.37], [0.09, 4.48, 1.54], [1.21, 5.24, 3.97], [7.49, 4.51, 8.71], [7.38, 7.33, 9.44], [4.81, 9.21, 3.75], [5.43, 7.26, 2.4], [9.18, 10.43, 1.14]]}}, "density": {"method": "The volume that VASP's r²SCAN+rVV10 gave after the learned potential's quench.", "known_error": "It was 4% from the measured density (root mean square) in 45 oxide glasses and dense films.", "g_per_cm3": 6.46}, "thermal_conductivity": {"method": "Calculated by the harmonic theory of Allen and Feldman, in r²SCAN+rVV10 without spin, by our plane-wave PAW DFT code. That relaxed the cell's atoms again at its volume, to 0.003 eV/Å, and found its force constants by perturbation theory, at 500 eV and Γ. They were interpolated to 4×4×4 wavevectors, with the long-ranged forces of the Born charges. A mode's diffusivity sums its couplings to the others by the heat flux, and we gave that sum's delta function a Gaussian's standard deviation of 1.3 meV, which is four spacings of the lower half of the modes. The modes have Bose–Einstein statistics, and the structure is frozen at every temperature. Anharmonicity, the long free paths of sound waves, any electrons' heat and a film's interfaces are left out.", "known_error": "It usually reads low, and it failed its check on films. For about 55 bulk oxide glasses at room temperature, it gave a median 0.8 of the measured value, and 0.65 to 1.1 for eight in ten. About a quarter of those were measured as diffusivities, which we multiplied by our own heat capacities. For 19 oxide and nitride films the median was 0.8 too, but that range was 0.5 to 1.6, and it predicted the changes between one laboratory's films no better than assuming none. In–Zn and In–Ga–Zn oxides read 0.45 to 0.75, and no oxide of Hf or Zr could be checked. Other temperatures are nearly unchecked, and the cold values can be much lower still, as Si₃N₄'s was at 100 K.", "at_300_k_w_per_m_k": 0.942, "along_x_y_and_z_at_300_k_w_per_m_k": [0.991, 0.912, 0.923], "by_temperature_w_per_m_k": {"100 K": 0.37, "150 K": 0.564, "200 K": 0.725, "250 K": 0.849, "300 K": 0.942, "400 K": 1.06, "500 K": 1.13, "600 K": 1.17}}, "dielectric_response": {"method": "Perturbation theory in r²SCAN+rVV10 by our DFT code, on a shifted 2×2×2 mesh, with the ions' part from the harmonic modes at Γ. One soft mode can dominate that part in a cell.", "known_error": "These weren't themselves checked against measurements. In 356 oxide cells both constants were a median 2% above those of a method in VASP, whose static constant erred by about 25% against measured oxides. That one was 1.6 to 1.8 times too high for five of nine films with much La or Zr, and only 0.4 to 0.6 of the four highest measured constants, those of Nb₂O₅, SrTa₂O₆, LaLuO₃ and a bismuth borate.", "electronic_dielectric_constant": 3.6, "static_dielectric_constant": 14.3, "mean_born_charges_e": {"Al": 2.95, "Hf": 4.74, "O": -2.17}}, "run_times": ["r²SCAN+rVV10 relaxation, perturbation theory with a field and Allen–Feldman sums in our DFT code (103 atoms): 543 s on 16 vCPUs (AMD EPYC)."]}